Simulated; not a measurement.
{"formula": "SrZrWO6", "space_group": "P-31c", "property": "large polarons", "method": {"name": "r²SCAN, by Fröhlich's model and Feynman's solution of it, from the band masses, the Born charges and the vibrations at Γ", "program": "dft", "known_error": "In our tests on six simple semiconductors and halides, the electrons' coupling lay within 20% of the value that follows from measurements in five (listed by Devreese, arXiv:cond-mat/0004497) and was half of it in CuCl (whose measured phonon we took from memory), and holes, edges of d or f bands and compounds of Pb, Bi or Po weren't tested."}, "notes": ["Spin–orbit coupling is left out. Where an edge is made of the levels of W, other than s levels, it can change that carrier's mass severalfold, and the other values change with the mass.", "Masses are in electron masses, at the polar phonons' energy from each band edge, and α is the Fröhlich coupling. The model leaves out short-range forces, which can trap a carrier whatever its α.", "The remaining notes are on the crystal's structure and ground state.", "In a wide-gap oxide of Ti, V, Nb, Ta, Mo or W, the gap in r²SCAN is typically 0 to 15% below the measured edge of absorption, by our tests."], "values": {"electron_frohlich_coupling": 4.59, "electron_polaron_binding_meV": 332, "electron_polaron_mass_m_e": null, "hole_frohlich_coupling": 5.16, "hole_polaron_binding_meV": 378, "hole_polaron_mass_m_e": 15, "mean_longitudinal_polar_phonon_meV": 68}, "structure": {"cell": {"a": 5.379, "c": 10.501}, "sites": [["Sr", "2b", 0, 0, 0], ["Zr", "2c", "1/3", "2/3", 0.25], ["W", "2d", "2/3", "1/3", 0.25], ["O", "12i", 0.0231, 0.3895, 0.6465]], "relaxed_in": "r²SCAN", "starting_structure": "a calculated one from the Alexandria database"}, "ground_state": {"method": "r²SCAN", "program": "dft", "energy_above_hull_meV_per_atom": 105, "magnetic_order": "none"}, "notes_on_the_results": {"notes": ["ε∞ is 3.91 and ε₀ is 18.6, and 1/ε∞ − 1/ε₀, as a mean over directions, is 0.202. The longitudinal polar modes that screen most lie between 39 and 91 meV.", "Electrons, at Γ: the conductivity mass is 3.1, and α uses ⟨√m⟩² = 2.4. Summed over the polar modes, α is 4.59, and with a mean phonon of 68 meV the length √(ħ/2mω) is 4.9 Å. The polaron is bound by 332 meV, and its mass is 9.9. So heavy a carrier, with so short a length, may really be a small polaron, which this model doesn't describe. Another valley at M, 0.10 eV further from the gap, is left out. By another interpolation of the bands, summed over the whole zone with any other valleys, the conductivity mass is about 3.5 instead, so the polaron's mass counts as no value.", "Holes, at M: the conductivity mass is 3.5, and α uses ⟨√m⟩² = 3.0. Summed over the polar modes, α is 5.16, and with a mean phonon of 68 meV the length √(ħ/2mω) is 4.3 Å. The polaron is bound by 378 meV, and its mass is 15. So heavy a carrier, with so short a length, may really be a small polaron, which this model doesn't describe. Another valley at Γ, 0.07 eV further from the gap, is left out.", "Each band within 0.12 eV of an edge is calculated out to 0.4 Å⁻¹ from it, and interpolated smoothly between the calculated directions. The conductivity mass is from the carriers' mean squared speed in those bands, by Boltzmann's weights. Their kT is set to two fifths of the phonons' energy, so that a parabolic band's current would be carried at that energy.", "For the coupling and the range of masses, a band is taken as a parabola in each direction, which understates α and the polaron's mass where it flattens further out. Where it doesn't reach the phonons' energy, the parabola is fitted where it comes nearest to that, and is rough. In the coupling, a split-off band counts by its Boltzmann factor at 300 K, or is left out if it's over 0.04 eV away and flat in some direction. A polaron's mass is the conductivity mass times the factor that Feynman's whole solution gives for the ellipsoid that best fits its band."]}, "run_times": {"this_property": ["r²SCAN DFPT Γ-point phonons, permittivity and Born charges with their ground state (18 atoms, 48 k-points, further k-points of its own for the field's response): 24 s on 16 vCPUs (AMD EPYC).", "r²SCAN single point with band energies, 2 runs (18 atoms, 48 k-points): 7 s (bands at 98 k-points) and 9 s (bands at 56 k-points) on 16 vCPUs.", "r²SCAN single point with band energies, 5 runs (18 atoms, 48 k-points): from 9 s (bands at 3 k-points) to 17 s (bands at 27 k-points) on 4 vCPUs (Intel Xeon), summing to 64 s.", "Together these used 15 vCPU-minutes."]}}